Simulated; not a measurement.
{"formula": "Sc2MgZn3", "space_group": "P-3m1", "property": "orbital make-up of the electronic states", "method": {"name": "r²SCAN, with Löwdin's projections of the states", "program": "our DFT code", "known_error": "In our tests on 61 crystals, our DFT code and VASP agreed within 0.05 eV on a centre and 1 point on a share nine times in ten, but another choice of orbitals often changes a share by 10 to 60% of itself, and typically moves a centre by 0.1 eV, or by 0.3 for an early metal's d and 0.7 for a metal's p."}, "notes": ["Our DFT code projects the states on free atoms' orbitals, made orthogonal by Löwdin's method, and our own script averages over energy, so counts and shares are approximate.", "A shell's centre is the mean energy of the middle 80% of its filled states, over all its element's atoms, and its marks are the means around their 10% and 90% points. Its count includes its share of the bonds, so a formally empty shell has one too.", "In our tests against measurement (in arXiv:1505.05245 and arXiv:2007.11150), r²SCAN put the d states of Zn and Cd 1.6 to 3.2 eV too high.", "Energies are from the Fermi level, and states are counted down to −17 eV. A shell may have gaps between its marks, so its centre is a mean and needn't be a level. Weight in a distant band can pull a mark far out, and the centre too.", "Densities of states are of both spins, and are converged to about 5%, except beside narrow peaks and in dips. Those at the Fermi level are averaged over about 0.1 eV, so beside a steep edge they take in its tail.", "The rest of the states lies in shells that aren't named, such as most elements' outer s, or in no orbital, as between the atoms. Most metals' empty p shells aren't projected on, so their neighbours' counts and shares take in part of that weight.", "The d shell of Sc is wide enough to take in part of the neighbours' states, so its weight in the filled states and at the Fermi level can be too high."], "values": {"filled_shells": {"Sc 3d": {"electrons_per_atom": 2.3, "centre_eV": -1.65, "lower_mark_eV": -4.8, "upper_mark_eV": -0.3}, "Zn 3d": {"electrons_per_atom": 9.9, "centre_eV": -7.42, "lower_mark_eV": -7.6, "upper_mark_eV": -7.2}}, "states_at_the_fermi_level_per_eV_per_atom": 0.54, "mean_states_per_eV_per_atom_in_ranges_from_the_fermi_level": {"−1.5 to 0 eV": 0.56, "−0.3 to 0 eV": 0.43, "0 to 0.3 eV": 0.48, "0 to 1.5 eV": 0.55}, "shares_at_the_fermi_level_percent": {"Sc 3d": 68, "Zn 3d": 1, "the rest": 31}, "states_at_the_fermi_level_per_eV_per_atom_of_its_element": {"Sc 3d": 1.09, "Zn 3d": 0.013}}, "structure": {"cell": {"a": 4.651, "c": 11.435}, "sites": [["Sc", "1a", 0, 0, 0], ["Sc", "1b", 0, 0, 0.5], ["Sc", "2d", "1/3", "2/3", 0.1717], ["Mg", "2d", "1/3", "2/3", 0.666], ["Zn", "2c", 0, 0, 0.2501], ["Zn", "2d", "1/3", "2/3", 0.4187], ["Zn", "2d", "1/3", "2/3", 0.9176]], "relaxed_in": "r²SCAN", "starting_structure": "a calculated one from the Alexandria database"}, "ground_state": {"method": "r²SCAN", "program": "our DFT code", "energy_above_hull_meV_per_atom": 6, "magnetic_order": "none"}, "notes_on_the_results": {"notes": ["Within 1.5 eV of the Fermi level the density of states, per eV and atom and averaged over about 0.1 eV, is highest (0.85) at +1.20 eV. Within 1.5 eV of the Fermi level it is lowest (0.28) at +0.70 eV."]}, "run_times": {"this_property": ["Our DFT code, r²SCAN single point with density of states (12 atoms, 243 k-points, 1,536-point k-mesh for the density of states): 20 s on 16 vCPUs (AMD EPYC)."]}}